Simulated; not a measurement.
{"formula": "Ba4Pt", "space_group": "Cmce", "property": "relaxed structure and formation energy", "method": {"name": "r²SCAN+rVV10", "program": "our DFT code", "known_error": "On layered crystals in our tests, it missed measured formation enthalpies by 0.08 eV per atom and volumes by 1.9% on average. Its competing phases and elements may have used any of our builds. Put on one zero, their energies agreed within 0.13 meV per atom in nine of ten, but about one magnetic run in fifty ended in another state."}, "notes": ["A learned potential took the relaxation's first steps, and DFT finished it. No distortion of lower symmetry was looked for, except any that an order of spins or orbitals brings, so the crystal may be unstable against one.", "The values with spin–orbit coupling rest on a further run, with no atom moved and the spins started along c. All the others leave it out. In our tests on six compounds, our DFT code and VASP differed by 0.01 eV per atom on average in the coupling's effect on the formation energy.", "The hull is built from a list of measured and predicted phases of these elements, in the same method. Most of those were relaxed by a learned potential and then loosely by DFT, which in a few left the potential's cell as it was.", "In our tests the cohesive energies of 22 transition metals missed by 0.4 eV per atom on average, and a compound carries its elements' errors in proportion.", "The states at the Fermi level are averaged over about 0.1 eV.", "A label such as Ba1 counts that element's sites, in the structure's order.", "The formation energy is relative to bcc Ba and fcc Pt.", "r²SCAN+rVV10 can give a metal moments that are too large, or that the real one lacks, and can choose the wrong order."], "caution": "Some of these results are doubtful; see the notes after them.", "values": {"formation_energy_eV_per_atom": -0.432, "energy_above_hull_meV_per_atom": 0, "cohesive_energy_eV_per_atom": 3.44, "band_gap_eV": 0.0, "states_at_fermi_level_per_eV_per_atom": 0.55, "unenhanced_sommerfeld_coefficient_mJ_per_K2_per_mol_of_atoms": 1.3, "density_g_per_cm3": 4.71, "volume_Å3_per_atom": 52.54, "magnetic_order": "ferromagnetic", "kind_of_order_is_decided_in_this_method": false, "net_moment_μB_per_formula_unit": 0.32, "formation_energy_with_spin_orbit_eV_per_atom": -0.405, "band_gap_with_spin_orbit_eV": 0.0, "dimensions_of_bonding": 2, "is_polar": false, "nearest_neighbours_Å": {"Ba–Pt": 3.07}, "neighbours": {"Ba1": "2 Pt at 3.15 Å (134° apart)", "Ba2": "1 Pt at 3.07 Å", "Pt": "6 Ba (2 at 3.07 and 4 at 3.15 Å) [octahedron]"}, "lowest_mixture_of_other_formulas": [{"formula": "Ba3Pt", "space_group": "R-3", "share_of_atoms": 0.533, "formation_energy_eV_per_atom": -0.534, "structure_is_from": "our own calculations"}, {"formula": "Ba6Pt", "space_group": "Pnma", "share_of_atoms": 0.467, "formation_energy_eV_per_atom": -0.309, "structure_is_from": "Alexandria"}], "energy_above_that_mixture_meV_per_atom": -3}, "structure": {"cell": {"a": 8.918, "b": 15.802, "c": 7.457}, "sites": [["Ba", "8e", 0.25, 0.0771, 0.25], ["Ba", "8f", 0, 0.1643, 0.7805], ["Pt", "4a", 0, 0, 0]], "relaxed_in": "r²SCAN+rVV10", "before_relaxation": {"source": "a calculated one from the Alexandria database", "space_group": "Cmce", "cell": {"a": 9.048, "b": 15.919, "c": 7.513}, "sites": [["Ba", "8e", 0.25, 0.0781, 0.25], ["Ba", "8f", 0, 0.1637, 0.7758], ["Pt", "4a", 0, 0, 0]]}}, "notes_on_the_results": {"notes": ["The strongest bonds, judged by their lengths, form layers, and the shortest contact between those is Ba–Ba at 4.61 Å.", "Another structure of this formula, one from OQMD in space group Cmmm, lies 3 meV per atom above the crystal, which counts as a tie, and has nearly the same volume.", "The magnetic order is undecided, since no order with opposed spins was tried.", "Its states at the Fermi level have no value with spin–orbit coupling, since the ground state and the further runs with it and without it don't all have the same net moment, which may or may not be the coupling's doing."]}, "run_times": {"relaxation_and_ground_state": ["The learned potential PET-MAD, first guess at the structure, which DFT may not use (10 atoms): 19 s on 4 vCPUs (AMD EPYC).", "Our DFT code, r²SCAN+rVV10 single point, 2 runs (10 atoms): 15 s (72 k-points, light settings) and 65 s (3×3×3 k-mesh, spin-polarised) on 4 vCPUs (AMD EPYC).", "Our DFT code, r²SCAN+rVV10 single point, 2 runs (10 atoms, 72 k-points, spin-polarised, light settings): 17 to 18 s each on 16 vCPUs (AMD EPYC).", "Our DFT code, r²SCAN+rVV10 relaxation, 4 runs (10 atoms): from 13 s (200 k-points, 2 steps) to 50 s (90 k-points, spin-polarised, 6 steps) on 16 vCPUs (AMD EPYC), summing to 1.8 min.", "Our DFT code, r²SCAN+rVV10 single point with band energies (10 atoms, 200 k-points, bands at 96 k-points, spin-polarised): 49 s on 16 vCPUs (AMD EPYC).", "Our DFT code, r²SCAN+rVV10 single point with density of states (10 atoms, 32 k-points, 256-point k-mesh for the density of states, spin-polarised): 25 s on 16 vCPUs (AMD EPYC).", "Our DFT code, r²SCAN+rVV10+SOC single point with density of states (10 atoms, 32 k-points, 256-point k-mesh for the density of states): 89 s on 16 vCPUs (AMD EPYC).", "Together these used 89 vCPU-minutes."]}}